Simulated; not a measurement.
{"formula": "PtRhSbO6", "space_group": "P-31c", "property": "band gap", "method": {"name": "HSE06, without phonons or spin–orbit coupling, but for the values that name the coupling", "program": "dft", "known_error": "In our tests on 13 compounds of Ru, Rh or Os without moments, to which it gave under 2.3 eV, HSE06's gap was always wider than the measured one, by 0.35 eV on average."}, "notes": ["HSE06's band edges were sought on its k-mesh, at points where the ground state's bands lie at or near their edges, and where its own levels pointed to a narrower gap. So a place that symmetry doesn't fix is usually taken from those bands, and is only rough.", "The change that spin–orbit coupling makes to the gap is from HSE06 made self-consistent with it.", "Coordinates of k are in the reciprocal axes of the conventional cell."], "structure": {"cell": {"a": 5.143, "c": 8.589}, "sites": [["Pt", "2c", "1/3", "2/3", 0.25], ["Rh", "2b", 0, 0, 0], ["Sb", "2d", "2/3", "1/3", 0.25], ["O", "12i", 0.0029, 0.3452, 0.6256]], "relaxed_in": "r²SCAN", "starting_structure": "a calculated one from the Alexandria database"}, "values": {"band_gap_eV": 2.26, "gap_type": "indirect", "valence_top_at": "near k = (0.67, −0.33, 0.44)", "conduction_bottom_at": "near k = (0.4, 0.19, 0.41)", "least_direct_gap_eV": 2.3, "least_direct_gap_at": "near k = (0.63, −0.26, 0.49)", "band_gap_with_spin_orbit_eV": 2.25, "least_direct_gap_with_spin_orbit_eV": 2.3}, "ground_state": {"method": "r²SCAN", "program": "dft", "energy_above_hull_meV_per_atom": 89, "band_gap_eV": 0.8, "band_gap_with_spin_orbit_eV": 0.8, "magnetic_order": "none"}, "notes_on_the_results": {"notes": ["At their nearest, the two edges' k-points lie 0.21 Å⁻¹ apart."]}, "run_times": {"this_property": ["HSE06 single point with band energies, 2 runs (18 atoms): 23 s (32 k-points, bands at 3 k-points) and 51 s (81 k-points, bands at 5 k-points) on 16 vCPUs (AMD EPYC).", "HSE06+SOC single point with band energies (18 atoms, 32 k-points, bands at 3 k-points): 1.9 min on 32 vCPUs (AMD EPYC).", "Together these used 82 vCPU-minutes."]}}